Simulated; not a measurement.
{"material": "amorphous SnO₂", "defect": "interstitial Mg", "method": "These results are calculated by density functional theory, in the hybrid HSE06 unless a key names another functional. The film is modelled by 6 periodic cells, with no surface, which were chosen from 8 for a low energy and a wide gap. First the learned potential PET-MAD-S 1.6 quenched them from the melt at about 60 K/ps, with springs to keep hot anions from pairing. r²SCAN then aged each by keeping whichever of over 100 local disturbances lowered it, and r²SCAN+rVV10 relaxed it to zero stress. Plain r²SCAN then relaxed its atoms once more. Each site is a random hollow of a cell. The film only relaxes about the defect, and isn't melted or annealed with it, so an impurity that was there during growth may be bonded otherwise. The search can move the defect by a bond or more, and to another place at each charge. Our plane-wave PAW DFT code relaxed each charge at fixed volume and spin, first in r²SCAN (500 eV) from distorted starts and from the neighbouring charges' structures, and then in HSE06 (450 eV) from the best of those, at the k-point (¼, ¼, ¼), with Γ too for the band edges. Spin–orbit coupling and zero-point motion are left out. Charged cells have Kumagai and Oba's correction, and vertical levels that of Gake et al., both in our own code, with the film's dielectric constants from perturbation theory in r²SCAN, at Γ in one to three of its cells.", "known_error": "In our tests, mostly on vacancies, H and main-group guests in oxides and nitrides, a site's thermodynamic level in HSE06 moved by 0.05 eV in VASP at the same structures (root mean square), by 0.2 in a cell four times as large, and by 0.2 with 60% more starts, which moved a mean of six sites by 0.1. Most hardly moved, and a few by 1 eV or more. Those starts moved HSE06's vertical levels by 0.4 eV, and formation energies in both HSE06 and r²SCAN by 0.2, apart from two sites in Si₃N₄. Where we compared them, HSE06's gaps of such cells lay from about 1.5 eV under measured ones (SiO₂ and AlN) to about 1 over (Nb₂O₅), so whether a level near an edge is in a real film's gap isn't settled.", "check_against_measurements": "In HSE06, eleven vertical levels in amorphous oxides were 0.9 eV from measured absorption, photoemission and detrapping energies (root mean square), which misses our bar of 0.6, though an absorption also has the attraction that these leave out. The error in a change was 1.2 eV, against 2.1 for predicting none. HSE06's thermodynamic levels in two silicate glasses failed against redox potentials in melts: under 80% of pairs were in order, and changes were worse than predicting none. A melt compensates each charge and these cells don't, and the errors follow the defect's charge, by about 1 eV for each unit.", "definitions": "A level is the Fermi level at which two relaxed charges are equal in energy, whatever barrier lies between them. A vertical level keeps the atoms of its first charge, and has no attraction between electron and hole. Each method's edges are its own highest filled and lowest empty levels of the same cell with nothing added. They can be tail states, and they and the film's own traps can lie on the miscoordinated atoms that a fast quench leaves. U is the level at which a charge gains an electron less that at which it loses one. It is given only at sites where every carrier is on or beside the defect, and the spin on the Mg changes in both steps with no bond between anions made or broken, so its mean needn't be the difference of the mean levels. A carrier counts as spread if under about half of it lies in a sphere of 15 atoms' volume. So small a cell can't hold a shallow, hydrogen-like state. A state with no unpaired electron is spin-restricted. Each method has its own state of each charge, which is the lowest that it found, except that one with a spread carrier has to be 0.7 eV lower to count, and one with a carrier trapped elsewhere 0.5 eV. Charges that weren't tried can be lower, as the film itself can trap further carriers. A bond is any contact within 0.45 Å of the covalent radii's sum that no third atom bridges at over 80°. Formation energies have the Fermi level at the method's own valence edge, and exchange atoms with hcp Mg. They leave out what the glass itself gained, where undoing the defect shows a gain. If the Mg held all the change, its formal valence would be the charge. An atom's spin or share is that in its Voronoi cell.", "charges_tried": ["+2", "+1", "0"], "site": "1 of 6", "place_angstrom": [4.65, 9.43, 8.14], "the_host_cells_atoms_by_number_of_bonds_in_r2scan": {"O": {"2": 5, "3": 62, "4": 3}, "Sn": {"5": 4, "6": 29, "7": 2}}, "structure_before_relaxing_made_from_the_r2scan_host": {"lattice_angstrom": [[10.602, -0.053, 0.239], [-0.054, 11.12, -0.264], [0.242, -0.263, 10.924]], "positions_angstrom": {"O1": [1.65, 2.74, 5.68], "O2": [2.66, 5.49, 4.96], "O3": [7.41, 0.37, 5.89], "O4": [7.92, 1.94, 10.71], "O5": [7.89, 7.02, 9.37], "O6": [4.14, 10.23, 9.63], "O7": [2.91, 3.25, 3.35], "O8": [1.44, 6.96, 2.18], "O9": [3.65, 5.37, 1.95], "O10": [7.03, 9.07, 6.51], "O11": [3.47, 8.07, 3.47], "O12": [10.65, 2.33, 10.8], "O13": [3.92, 4.09, 7.29], "O14": [6.04, 5.16, 8.95], "O15": [4.78, 7.56, 8.81], "O16": [5.11, 10.48, 3.61], "O17": [9.92, 7.52, 5.98], "O18": [1.2, 3.6, 8.35], "O19": [5.1, 0.08, 7.73], "O20": [2.6, 2.43, 0.7], "O21": [1.76, 8.04, 5.67], "O22": [6.8, 9.24, 9.36], "O23": [4.66, 9.25, 1.39], "O24": [6.0, 4.23, 0.2], "O25": [6.29, 0.24, 0.86], "O26": [1.23, 9.69, 3.37], "O27": [10.28, 8.67, 0.26], "O28": [3.11, 0.75, 3.04], "O29": [4.24, 9.07, 6.22], "O30": [2.21, -0.26, 6.39], "O31": [0.73, 4.78, 10.64], "O32": [10.18, 0.69, 7.74], "O33": [8.98, 3.09, 8.54], "O34": [6.59, 1.6, 3.68], "O35": [6.72, 6.08, 1.84], "O36": [3.02, 1.63, 8.25], "O37": [5.17, 6.5, 6.67], "O38": [0.28, 1.32, 3.95], "O39": [4.67, 1.36, 5.63], "O40": [7.97, 6.03, 4.22], "O41": [9.54, 6.23, 1.57], "O42": [0.48, 0.4, 1.63], "O43": [7.64, 8.59, 0.93], "O44": [5.81, 3.66, 4.88], "O45": [5.17, 2.55, 1.91], "O46": [4.93, 7.05, 0.31], "O47": [6.6, 2.84, 7.31], "O48": [5.47, 1.95, 9.53], "O49": [8.61, 4.67, 10.46], "O50": [2.73, 6.84, 10.25], "O51": [7.82, 0.35, 8.64], "O52": [9.52, 8.58, 3.3], "O53": [3.47, 4.07, 9.98], "O54": [8.45, 3.22, 2.33], "O55": [2.49, 6.27, 7.48], "O56": [9.6, 10.63, 10.35], "O57": [7.67, 5.95, 6.82], "O58": [8.22, 11.07, 2.39], "O59": [10.66, 5.15, 7.08], "O60": [10.64, 6.65, 9.26], "O61": [1.75, 9.07, 8.59], "O62": [0.66, 3.79, 2.19], "O63": [6.53, 8.31, 3.24], "O64": [2.26, 9.52, 0.71], "O65": [1.62, 0.42, 9.66], "O66": [8.85, 3.56, 5.44], "O67": [9.93, 10.46, 5.32], "O68": [9.52, 8.97, 8.14], "O69": [0.2, 5.81, 4.02], "O70": [4.99, 6.31, 4.19], "Sn71": [1.95, 5.13, 3.09], "Sn72": [6.92, 5.88, 10.75], "Sn73": [9.34, 5.52, 5.63], "Sn74": [7.15, 1.9, 1.73], "Sn75": [8.64, 10.34, 6.86], "Sn76": [3.64, 7.3, 5.5], "Sn77": [6.51, 9.97, 2.09], "Sn78": [0.96, 10.14, 10.61], "Sn79": [3.13, 9.88, 2.65], "Sn80": [7.07, 3.28, 9.33], "Sn81": [10.19, 4.69, 9.04], "Sn82": [4.15, 3.81, 0.77], "Sn83": [4.93, 7.07, 2.36], "Sn84": [4.71, 2.22, 7.49], "Sn85": [6.59, 7.56, 7.84], "Sn86": [0.79, 0.98, 5.91], "Sn87": [2.92, 10.64, 7.94], "Sn88": [4.02, 8.39, 10.51], "Sn89": [3.98, 5.65, 8.75], "Sn90": [5.54, 10.44, 5.61], "Sn91": [6.33, 5.49, 5.34], "Sn92": [4.56, 2.13, 3.8], "Sn93": [0.55, 7.86, 4.03], "Sn94": [9.67, 4.19, 1.18], "Sn95": [8.71, 8.8, 10.06], "Sn96": [9.99, 10.62, 3.24], "Sn97": [6.08, -0.03, 9.67], "Sn98": [1.54, 1.96, 2.46], "Sn99": [2.0, 2.49, 9.81], "Sn100": [9.46, 1.25, 9.55], "Sn101": [8.16, 7.27, 2.6], "Sn102": [7.34, 2.36, 5.42], "Sn103": [0.69, 6.99, 0.25], "Sn104": [2.0, 4.42, 6.6], "Sn105": [0.64, 7.77, 7.4], "Mg106": [4.65, 9.43, 8.14]}}, "gap_in_hse06_ev": 2.41, "gap_in_r2scan_ev": 1.31, "levels": [{"charges": "+2/+1", "above_valence_edge_in_hse06_ev": 2.54, "below_conduction_edge_in_hse06_ev": -0.12, "above_valence_edge_in_r2scan_ev": 1.64, "notes_on_hse06": ["Here it lies above the conduction edge, so charge +1 is at best metastable.", "Here a carrier lies mainly on the film's atoms beyond the defect's first neighbours at charge +1, in a trap that the film has anyway or that the defect made."]}, {"charges": "+1/0", "above_valence_edge_in_hse06_ev": 2.33, "below_conduction_edge_in_hse06_ev": 0.08, "above_valence_edge_in_r2scan_ev": 1.46, "notes_on_hse06": ["Here neither charge is the lowest anywhere in the gap.", "Here a carrier lies mainly on the film's atoms beyond the defect's first neighbours at charge +1 and 0, in a trap that the film has anyway or that the defect made."]}, {"charges": "+2/0", "above_valence_edge_in_hse06_ev": 2.43, "below_conduction_edge_in_hse06_ev": -0.02, "above_valence_edge_in_r2scan_ev": 1.55, "notes_on_hse06": ["Here it lies above the conduction edge, so charge 0 is at best metastable.", "Here a carrier lies mainly on the film's atoms beyond the defect's first neighbours at charge 0, in a trap that the film has anyway or that the defect made."]}], "states_in_hse06": [{"charge": "+2", "unpaired_electrons": 0, "lowest_of_the_charges_tried_at_fermi_levels": "throughout the gap", "formation_energy_in_r2scan_ev": -5.95, "correction_included_in_hse06_ev": 0.73, "bonds_of_the_added_Mg": "O at 1.95, O at 1.99, O at 2.02, O at 2.02, O at 2.07, O at 2.16 Å", "unpaired_electrons_tried_in_either_method": [0], "starts": {"HSE06": 1, "r²SCAN": 8}, "largest_force_ev_per_angstrom": 0.024, "relaxed_positions_of_atoms_that_moved_over_0.15_angstrom": {"O1": [2.2, 2.46, 5.82], "O2": [2.48, 5.53, 4.82], "O3": [7.19, 0.02, 5.73], "O4": [7.88, 1.74, 10.47], "O5": [7.96, 7.03, 9.76], "O6": [4.17, 9.9, 9.35], "O7": [2.65, 3.32, 3.37], "O8": [1.26, 6.91, 1.95], "O9": [3.59, 5.5, 2.0], "O10": [7.08, 8.56, 6.96], "O11": [3.3, 8.07, 3.45], "O13": [4.06, 3.94, 7.27], "O14": [6.3, 5.05, 9.09], "O15": [5.18, 7.36, 8.78], "O16": [4.82, 10.51, 3.53], "O18": [1.38, 3.79, 8.35], "O19": [5.27, 0.0, 7.73], "O20": [2.44, 2.83, 0.78], "O22": [6.78, 9.47, 9.58], "O24": [6.16, 4.1, 0.4], "O25": [6.23, 0.42, 0.98], "O28": [2.93, 0.79, 2.99], "O29": [4.5, 8.81, 6.21], "O30": [2.62, -0.3, 6.48], "O32": [11.08, 0.69, 8.12], "O33": [9.14, 2.88, 8.33], "O34": [6.39, 1.56, 3.48], "O35": [6.57, 6.03, 2.29], "O36": [3.09, 1.62, 8.48], "O37": [5.83, 5.95, 6.69], "O38": [0.29, 1.34, 4.16], "O40": [7.95, 6.43, 4.56], "O41": [8.9, 6.18, 1.34], "O42": [0.38, 0.38, 1.79], "O43": [7.65, 8.78, 1.12], "O44": [5.47, 3.56, 4.68], "O45": [4.86, 2.61, 1.88], "O46": [5.16, 6.97, 0.41], "O47": [6.63, 2.66, 7.2], "O48": [5.59, 2.03, 9.46], "O49": [8.69, 4.45, 10.23], "O50": [2.94, 6.84, 10.06], "O51": [8.09, 0.29, 8.41], "O53": [3.65, 4.15, 9.91], "O54": [8.38, 3.23, 2.14], "O55": [2.93, 6.21, 7.23], "O57": [8.61, 5.54, 7.49], "O58": [8.21, 11.07, 2.71], "O59": [10.83, 4.65, 6.66], "O60": [10.93, 6.5, 9.01], "O61": [1.53, 9.16, 8.67], "O62": [0.41, 3.82, 2.27], "O63": [6.43, 8.46, 3.32], "O65": [1.89, 0.44, 10.18], "O66": [8.05, 3.91, 5.14], "O67": [9.94, 10.5, 5.58], "O69": [0.04, 5.95, 3.84], "O70": [4.92, 6.41, 4.32], "Sn71": [1.79, 5.18, 2.95], "Sn72": [7.24, 5.72, 11.16], "Sn74": [6.83, 2.28, 1.56], "Sn75": [8.42, 10.01, 6.77], "Sn77": [6.5, 10.16, 2.2], "Sn78": [0.9, 10.11, 10.8], "Sn80": [7.28, 3.26, 9.13], "Sn81": [10.17, 4.65, 8.67], "Sn82": [4.13, 4.05, 0.77], "Sn83": [4.88, 7.19, 2.46], "Sn85": [7.1, 6.77, 7.96], "Sn86": [1.06, 0.87, 5.99], "Sn87": [2.63, 10.76, 8.23], "Sn88": [4.24, 8.27, 10.52], "Sn89": [4.27, 5.54, 8.58], "Sn90": [5.14, 10.52, 5.47], "Sn91": [6.38, 5.26, 4.93], "Sn92": [4.28, 2.17, 3.75], "Sn95": [8.66, 8.86, 10.21], "Sn96": [9.94, 10.67, 3.45], "Sn97": [6.46, 0.26, 9.79], "Sn98": [1.38, 2.03, 2.46], "Sn99": [1.99, 2.64, 9.85], "Sn100": [9.65, 1.17, 9.42], "Sn101": [8.08, 7.41, 2.75], "Sn102": [7.02, 2.16, 5.28], "Sn103": [0.89, 7.02, -0.05], "Sn104": [2.2, 4.3, 6.47], "Sn105": [0.5, 7.99, 7.41], "Mg106": [5.41, 9.12, 7.95]}}, {"charge": "+1", "unpaired_electrons": 1, "carriers": "some trapped elsewhere in the film", "formation_energy_in_r2scan_ev": -4.31, "correction_included_in_hse06_ev": 0.32, "bonds_of_the_added_Mg": "O at 1.96, O at 1.98, O at 2.00, O at 2.01, O at 2.10, O at 2.16 Å", "atoms_with_most_spin": [{"atom": "Sn102", "spin": 0.45, "from_the_added_atom_angstrom": 5.6, "bonds": "O at 2.08, O at 2.13, O at 2.13, O at 2.19 Å"}, {"atom": "O34", "spin": 0.11, "from_the_added_atom_angstrom": 6.0, "bonds": "Sn at 2.12, Sn at 2.13, Sn at 2.15 Å"}], "unpaired_electrons_tried_in_either_method": [1], "starts": {"HSE06": 2, "r²SCAN": 13}, "largest_force_ev_per_angstrom": 0.01, "relaxed_positions_of_atoms_that_moved_over_0.15_angstrom": {"O1": [2.11, 2.48, 5.82], "O2": [2.51, 5.52, 4.82], "O3": [7.2, -0.36, 5.65], "O4": [7.89, 1.75, 10.41], "O5": [7.96, 7.02, 9.81], "O6": [4.18, 9.86, 9.32], "O7": [2.7, 3.32, 3.37], "O8": [1.24, 6.91, 1.95], "O9": [3.59, 5.52, 2.0], "O10": [7.09, 8.46, 7.02], "O11": [3.27, 8.07, 3.45], "O13": [4.07, 3.92, 7.2], "O14": [6.31, 5.02, 9.1], "O15": [5.17, 7.33, 8.8], "O16": [4.78, 10.48, 3.52], "O18": [1.41, 3.79, 8.36], "O19": [5.32, -0.01, 7.72], "O20": [2.41, 2.89, 0.77], "O22": [6.79, 9.47, 9.56], "O24": [6.15, 4.12, 0.43], "O25": [6.24, 0.42, 0.9], "O26": [1.21, 9.79, 3.5], "O28": [2.96, 0.8, 2.94], "O29": [4.48, 8.8, 6.22], "O30": [2.58, -0.33, 6.49], "O32": [11.14, 0.72, 8.16], "O33": [9.2, 2.9, 8.3], "O34": [6.35, 1.44, 3.39], "O35": [6.58, 6.05, 2.34], "O36": [3.16, 1.62, 8.45], "O37": [5.84, 5.91, 6.71], "O38": [0.31, 1.36, 4.14], "O40": [7.94, 6.6, 4.61], "O41": [8.88, 6.17, 1.37], "O42": [0.4, 0.4, 1.77], "O43": [7.64, 8.82, 1.14], "O44": [5.64, 3.53, 4.57], "O45": [4.83, 2.59, 1.82], "O46": [5.18, 6.95, 0.42], "O47": [6.68, 2.69, 7.11], "O48": [5.64, 2.05, 9.39], "O49": [8.68, 4.43, 10.23], "O50": [2.93, 6.84, 10.09], "O51": [8.12, 0.27, 8.34], "O53": [3.67, 4.15, 9.88], "O54": [8.38, 3.19, 2.12], "O55": [2.95, 6.21, 7.23], "O57": [8.64, 5.57, 7.54], "O58": [8.25, 11.1, 2.63], "O59": [10.86, 4.81, 6.72], "O60": [10.94, 6.55, 9.03], "O61": [1.53, 9.2, 8.7], "O62": [0.42, 3.84, 2.29], "O63": [6.4, 8.51, 3.29], "O65": [1.96, 0.45, 10.19], "O66": [8.14, 4.13, 5.1], "O67": [9.96, 10.53, 5.59], "O68": [9.44, 8.97, 8.27], "O69": [0.08, 6.02, 3.89], "O70": [4.93, 6.43, 4.33], "Sn71": [1.8, 5.2, 2.96], "Sn72": [7.26, 5.7, 11.2], "Sn74": [6.81, 2.27, 1.49], "Sn75": [8.41, 9.91, 6.73], "Sn77": [6.49, 10.24, 2.22], "Sn78": [0.9, 10.14, 10.78], "Sn79": [3.02, 9.9, 2.54], "Sn80": [7.32, 3.26, 9.03], "Sn81": [10.21, 4.68, 8.72], "Sn82": [4.13, 4.09, 0.76], "Sn83": [4.89, 7.22, 2.46], "Sn84": [4.8, 2.07, 7.45], "Sn85": [7.1, 6.73, 8.01], "Sn86": [1.04, 0.85, 6.0], "Sn87": [2.67, 10.77, 8.22], "Sn88": [4.24, 8.25, 10.51], "Sn89": [4.32, 5.5, 8.52], "Sn90": [5.17, 10.48, 5.45], "Sn91": [6.42, 5.3, 4.9], "Sn92": [4.35, 2.15, 3.73], "Sn95": [8.65, 8.88, 10.22], "Sn96": [9.94, 10.72, 3.44], "Sn97": [6.49, 0.26, 9.7], "Sn98": [1.41, 2.04, 2.46], "Sn100": [9.65, 1.17, 9.39], "Sn101": [8.07, 7.46, 2.75], "Sn102": [7.31, 2.22, 5.13], "Sn103": [0.88, 7.04, -0.04], "Sn104": [2.19, 4.31, 6.47], "Sn105": [0.51, 8.03, 7.43], "Mg106": [5.42, 9.08, 7.94]}}, {"charge": "0", "unpaired_electrons": 0, "carriers": "some trapped elsewhere in the film", "formation_energy_in_r2scan_ev": -2.85, "bonds_of_the_added_Mg": "O at 1.99, O at 2.00, O at 2.00, O at 2.00, O at 2.05, O at 2.22 Å", "trapped_pairs": [{"what": "a pair of electrons", "mainly_on": [{"atom": "Sn102", "share": 0.41, "from_the_added_atom_angstrom": 5.4, "bonds": "O at 2.09, O at 2.17, O at 2.17 Å"}]}], "other_minima": [{"uncorrected_energy_over_this_in_hse06_ev": 1.02, "unpaired_electrons": 2, "carriers": "some away from the defect"}], "unpaired_electrons_tried_in_either_method": [0, 2], "starts": {"HSE06": 2, "r²SCAN": 21}, "largest_force_ev_per_angstrom": 0.031, "relaxed_positions_of_atoms_that_moved_over_0.15_angstrom": {"O1": [2.03, 2.52, 5.76], "O2": [2.55, 5.51, 4.84], "O3": [7.35, -0.63, 5.53], "O4": [7.89, 1.68, 10.38], "O5": [7.85, 7.04, 9.72], "O6": [4.11, 9.94, 9.26], "O7": [2.73, 3.29, 3.3], "O10": [7.06, 8.47, 7.1], "O13": [3.94, 3.98, 7.45], "O14": [6.18, 5.08, 9.02], "O15": [4.99, 7.38, 8.78], "O16": [4.98, 10.58, 3.43], "O18": [1.3, 3.78, 8.33], "O19": [5.46, 0.0, 7.69], "O20": [2.53, 2.59, 0.74], "O22": [6.76, 9.49, 9.63], "O25": [6.27, 0.41, 1.01], "O29": [4.5, 8.85, 6.15], "O30": [2.4, -0.4, 6.46], "O32": [11.06, 0.76, 8.1], "O33": [9.06, 2.94, 8.33], "O34": [6.56, 1.84, 4.03], "O35": [6.72, 6.04, 2.02], "O36": [3.09, 1.62, 8.41], "O37": [5.62, 6.07, 6.57], "O39": [4.49, 1.19, 5.67], "O40": [7.86, 6.49, 4.47], "O41": [9.37, 6.24, 1.43], "O42": [0.34, 0.39, 1.76], "O43": [7.74, 8.75, 1.05], "O44": [4.95, 3.76, 4.98], "O45": [5.14, 2.6, 2.09], "O49": [8.64, 4.52, 10.28], "O51": [8.16, 0.18, 8.28], "O54": [8.37, 3.28, 2.12], "O55": [2.81, 6.26, 7.28], "O57": [8.53, 5.62, 7.45], "O58": [8.13, 11.19, 2.54], "O59": [10.8, 4.84, 6.66], "O60": [10.83, 6.48, 9.04], "O61": [1.56, 9.11, 8.65], "O62": [0.47, 3.79, 2.23], "O65": [1.83, 0.44, 10.11], "O66": [8.05, 4.1, 5.18], "O67": [10.0, 10.49, 5.52], "O69": [0.08, 5.98, 3.87], "Sn72": [7.0, 5.72, 10.96], "Sn73": [9.34, 5.67, 5.57], "Sn74": [7.09, 1.88, 2.1], "Sn75": [8.5, 9.77, 6.7], "Sn76": [3.67, 7.15, 5.52], "Sn78": [0.87, 10.12, 10.77], "Sn81": [10.08, 4.68, 8.61], "Sn85": [6.93, 6.69, 7.92], "Sn86": [0.98, 0.88, 5.95], "Sn87": [2.55, 10.78, 8.16], "Sn90": [5.35, 10.49, 5.4], "Sn91": [6.31, 5.11, 4.97], "Sn92": [4.41, 2.21, 3.93], "Sn94": [9.67, 4.19, 1.02], "Sn96": [9.89, 10.7, 3.42], "Sn97": [6.51, 0.27, 9.68], "Sn100": [9.6, 1.17, 9.36], "Sn102": [7.97, 2.07, 5.67], "Sn104": [2.16, 4.32, 6.48], "Mg106": [5.37, 9.14, 7.93]}}]}